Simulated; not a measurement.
{"formula": "SrO3", "space_group": "Aea2", "property": "self-trapping of a carrier as a small polaron", "of": {"carrier": "electron"}, "method": {"name": "r²SCAN supercell at one k-point, searched from several distortions in PBEsol, with the carrier's self-interaction avoided by taking its energy from an orbital of the distorted, neutral cell and its forces from a run with a twentieth of it, and corrected for the cell's size", "program": "VASP 6.6.1, with our DFT code for the permittivities, and pydefect 0.10.1 for the correction", "known_error": "In 34 cases in oxides and halides, of which only three were free holes, it agreed with measurement on whether a carrier traps itself."}, "notes": ["The remaining notes are on the crystal's structure and ground state.", "The gap in r²SCAN is typically 20 to 30% too narrow, by our tests."], "caution": "Some of these results are doubtful; see the notes after them.", "values": {"trapping_energy_eV": null}, "structure": {"cell": {"a": 5.862, "b": 6.533, "c": 5.952}, "sites": [["Sr", "4a", 0, 0, 0], ["O", "4a", 0, 0, 0.4729], ["O", "8b", 0.1199, 0.1432, 0.6168]], "relaxed_in": "r²SCAN", "starting_structure": "a calculated one, made by putting other elements into a structure from the Materials Project or the Crystallography Open Database and relaxing it with the learned potential PET-OMat"}, "ground_state": {"method": "r²SCAN", "program": "our DFT code", "energy_above_hull_meV_per_atom": 71, "magnetic_order": "none"}, "notes_on_the_results": {"notes": ["The supercell has 64 atoms, and its images lie 10.6 Å apart. In that cell, at one mean-value k-point, away from Γ, VASP relaxed two starting distortions with PBEsol, and then with r²SCAN the two lowest that stayed localised. In r²SCAN, at that k-point, the undistorted cell's lowest empty orbital is 84% on O and 16% on Sr, counting only what lies within spheres about the atoms, which would miss much of it if it is s-like. The electron's level is the energy of the lowest empty orbital of the distorted, neutral cell.", "Self-trapping energy: not settled, since from one starting structure its level reached the other band edge, which a semilocal gap puts too near, and the method can't follow it there.", "In the lowest localised structure that was reached in r²SCAN, by a relaxation that didn't finish, the electron gains 2.15 eV over a free one at the conduction-band bottom, and its level lies 3.37 eV below that edge. That energy includes anything that the crystal would gain by the same distortion without the electron. These numbers, and the structure below, are only for information and may be wrong.", "The carrier is shared by two O that were already bonded, and hold 42% and 39% of its orbital. Their bond lengthens from 1.46 to 1.86 Å. The first O's 3 bonds to Sr, of 2.51 to 2.56 Å, shorten by between 0.08 and 0.12 Å.", "These energies already include pydefect's correction for the cell's small size, mostly for the ions' polarisation beyond it. It lowers the electron's energy by 0.39 eV and deepens its level by 0.82 eV, but those parts depend on the supercell. The correction uses a high-frequency permittivity of 2.7 to 3.0 by axis, and a static permittivity of 6.2 to 13.3 by axis."]}, "run_times": {"this_property": ["Our DFT code, r²SCAN single point (8 atoms, 96 k-points): 3 s on 4 vCPUs (AMD EPYC 9R45).", "Our DFT code, r²SCAN DFPT Γ-point phonons, permittivity and Born charges with their ground state (8 atoms, 128 k-points, further k-points of its own for the field's response): 54 s on 4 vCPUs (Intel Xeon 6975P-C).", "pydefect, finite-size charge corrections, 4 runs: 2 to 3 s each on 4 vCPUs (AMD EPYC), summing to 9 s."]}}